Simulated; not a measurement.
{"formula": "CsKLiI3", "space_group": "Cmcm", "property": "band gap", "method": {"name": "HSE06, without phonons or spin–orbit coupling, but for the values that name the coupling", "program": "dft"}, "notes": ["The change that spin–orbit coupling makes to the gap is from HSE06 made self-consistent with it."], "values": {"band_gap_eV": 4.98, "gap_type": "direct", "valence_top_at": "Γ", "conduction_bottom_at": "Γ", "least_direct_gap_eV": 4.98, "band_gap_with_spin_orbit_eV": 4.66, "least_direct_gap_with_spin_orbit_eV": 4.66}, "structure": {"cell": {"a": 4.886, "b": 16.067, "c": 12.97}, "sites": [["Cs", "4c", 0, 0.261, 0.25], ["K", "4a", 0, 0, 0], ["Li", "4c", 0, 0.5446, 0.25], ["I", "4c", 0, 0.9471, 0.25], ["I", "8f", 0, 0.3596, 0.5747]], "relaxed_in": "r²SCAN+rVV10", "starting_structure": "a calculated one from the Alexandria database"}, "ground_state": {"method": "r²SCAN+rVV10", "program": "dft", "energy_above_hull_meV_per_atom": 16, "band_gap_eV": 4.54, "band_gap_with_spin_orbit_eV": 4.26, "magnetic_order": "none"}, "notes_on_the_results": {"on_the_method": {"known_error": "In our tests on ten ionic halides to which it gave 4 to 6 eV, HSE06 was 1.1 to 2.6 eV narrower than the measured band gap."}}, "run_times": {"this_property": ["HSE06 single point with band energies (12 atoms, 12 k-points, bands at 3 k-points): 35 s on 16 vCPUs (Intel Xeon).", "HSE06 single point (12 atoms, 10 k-points): 29 s on 16 vCPUs (Intel Xeon).", "HSE06+SOC single point (12 atoms, 10 k-points): 58 s on 16 vCPUs (Intel Xeon).", "Together these used 33 vCPU-minutes."]}}